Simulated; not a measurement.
{"formula": "Ba2Rh3IrGe4", "space_group": "P-4m2", "property": "Mössbauer parameters", "of": {"nucleus": "193Ir"}, "method": {"name": "r²SCAN", "program": "dft", "known_error": "These runs use's own PAW data, which differ from the ground state's."}, "notes": ["Spin–orbit coupling is left out, which can move the gradients at and beside Ir. In our tests it moved some heavy elements' by next to nothing, and Bi's in Bi₂Se₃ by over half."], "values": {"sites": {"Ir": {"isomer_shift_mm_per_s": -0.37, "quadrupole_splitting_mm_per_s": 1.59, "Vzz_1e21_V_per_m2": 10.3, "asymmetry": 0, "Vzz_axis": "along c"}}}, "structure": {"cell": {"a": 4.188, "c": 12.175}, "sites": [["Ba", "2g", 0, 0.5, 0.2508], ["Rh", "1a", 0, 0, 0], ["Rh", "1b", 0.5, 0.5, 0], ["Rh", "1c", 0.5, 0.5, 0.5], ["Ir", "1d", 0, 0, 0.5], ["Ge", "2g", 0, 0.5, 0.603], ["Ge", "2g", 0, 0.5, 0.8985]], "relaxed_in": "r²SCAN", "starting_structure": "a guess, made by putting other elements into another crystal's structure, and relaxing or resizing it with learned potentials"}, "ground_state": {"method": "r²SCAN", "program": "dft", "energy_above_hull_meV_per_atom": 0, "magnetic_order": "none"}, "notes_on_the_results": {"notes": ["The parameters are for atoms at rest. Velocities are for the γ ray of 73 keV. The splitting has the sign of eQVzz, for the ground level's tabulated quadrupole moment Q of +751 mb (Stone, IAEA, INDC(NDS)-0833, 2021).", "By Löwdin's projections in the DFT code, Ir's d orbitals hold 8.09 electrons, and dxy + dx²−y² − (dxz + dyz)/2 − dz² is −0.19, with z along the axis of Vzz. These counts move charge from anions to cations, so they compare only between sites with like neighbours, and to about 0.03 electron. A positive imbalance makes Vzz more positive, but uneven p orbitals, which aren't counted, often outweigh it.", "The isomer shift is against Ir metal, from the density at the nucleus by a straight line that is fitted to the measured shifts of 7 sites. So few sites make the known error itself unsure, and five of them are complex ions, which we calculated in salts of our own choice."]}, "run_times": {"this_property": ["r²SCAN single point with electric field gradients (10 atoms, 1,960 k-points): 3.0 min on 4 vCPUs (Intel Xeon).", "r²SCAN single point with electric field gradients on a coarser k-mesh as a check (10 atoms, 864 k-points): 69 s on 4 vCPUs (Intel Xeon).", "r²SCAN single point (10 atoms, 392 k-points): 48 s on 4 vCPUs (AMD EPYC).", "Together these used 20 vCPU-minutes."]}}